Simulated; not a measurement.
{"formula": "NH4B3H8", "space_group": "Cmcm", "property": "spin–orbit splittings at the band edges", "method": {"name": "r²SCAN with spin–orbit coupling", "program": "dft", "known_error": "In our tests on 11 semiconductors with no atom heavier than tellurium, r²SCAN's split-off energies were typically 5% under the measured ones (in Carrier and Wei, arXiv:cond-mat/0403409), while its gaps are usually too narrow, and its spin splittings have had only one test against measurement (Sakano et al., arXiv:1205.3005)."}, "notes": ["The bands, and so the gap, were made self-consistent with spin–orbit coupling, with no atom moved.", "The crystal has an inversion, which with time reversal keeps every level twofold, so no band's spins are split.", "Coordinates of k are in the reciprocal axes of the conventional cell.", "The remaining notes are on the crystal's structure and ground state.", "In a crystal of molecules, the gap in r²SCAN+rVV10 was typically 35 to 45% narrower than by G₀W₀ in our tests."], "structure": {"cell": {"a": 6.782, "b": 8.241, "c": 8.245}, "sites": [["N", "4c", 0, 0.199, 0.25], ["H", "8f", 0, 0.1282, 0.1479], ["H", "8f", 0, 0.3394, 0.578], ["H", "8g", 0.1234, 0.2709, 0.25], ["H", "8g", 0.1494, 0.5361, 0.25], ["H", "16h", 0.1501, 0.1396, 0.5902], ["B", "4c", 0, 0.6142, 0.25], ["B", "8f", 0, 0.2, 0.6411]], "relaxed_in": "r²SCAN+rVV10", "starting_structure": "a measured one from the Crystallography Open Database"}, "values": {"r²SCAN_gap_without_the_coupling_eV": 5.94, "r²SCAN_gap_with_the_coupling_eV": 5.94, "valence_top_at": "zone-boundary point k = (0, 1, 0)", "conduction_bottom_at": "near k = (0, 1, 0.42)", "valence_spin_splitting_meV": 0, "valence_spin_splitting_coefficient_α_eV_Å": 0, "conduction_spin_splitting_meV": 0, "conduction_spin_splitting_coefficient_α_eV_Å": 0}, "ground_state": {"method": "r²SCAN+rVV10", "program": "dft", "energy_above_hull_meV_per_atom": 58, "magnetic_order": "none"}, "notes_on_the_results": {"notes": ["Without the coupling, neither edge is a threefold level that lies clear of the other bands, so no split-off energy is given.", "The remaining notes are on the crystal's structure and ground state.", "Its volume ends 7% smaller than in the measured structure from which it began. The calculation leaves out thermal and zero-point expansion."]}, "run_times": {"this_property": ["r²SCAN single point (32 atoms, 48 k-points): 6 s on 4 vCPUs (AMD EPYC).", "r²SCAN single point (32 atoms, 192 k-points): 6 s on 16 vCPUs (AMD EPYC).", "r²SCAN single point with band energies, 2 runs (32 atoms, 48 k-points): 5 s (bands at 70 k-points) and 8 s (bands at 37 k-points) on 16 vCPUs.", "r²SCAN single point with band energies, 2 runs (32 atoms, 48 k-points): 7 s (bands at 9 k-points) and 8 s (bands at 18 k-points) on 4 vCPUs (AMD EPYC).", "r²SCAN+SOC single point with band energies (32 atoms, 48 k-points, with a search for the band edges over many further k-points): 9 s on 16 vCPUs (AMD EPYC).", "Together these used 8.9 vCPU-minutes."]}}